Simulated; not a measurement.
{"title": "On α-AlF₃(01-12) at its sixfold site, SiHCl(CH₃)₂ hands one H to one Al atom, and leaves with one of the surface's halogen atoms", "sort": "barrier of a ligand exchange", "process": "A model of a step in thermal atomic layer etching. Materials and reagents are varied systematically, so this pair needn't be a known or workable etch.", "equation": "F* + SiHCl(CH₃)₂ → H* + SiFCl(CH₃)₂", "notation": "A star marks what is bound to the surface. Each gas is the one written molecule, though some would condense or form dimers, as those of Al and Ga do strongly.", "surface": "α-AlF₃(01-12) at its sixfold site. The reacting atom is one of the top Al atoms, chosen for its bonds to F. It starts with 6 F as neighbours, of which 1 F is terminal. Only paths that hand the ligand to that atom were searched.", "series": [{"series": "On fluorides and fluorinated surfaces, SiHCl(CH₃)₂ hands one H to a metal atom, and leaves with one of the surface's halogen atoms", "what_changes": "the surface", "here": "α-AlF₃(01-12) at its sixfold site"}, {"series": "On surfaces of AlF₃, SiHCl(CH₃)₂ hands one H to a metal atom, and leaves with one of the surface's halogen atoms", "what_changes": "the face or the site", "here": "α-AlF₃(01-12) at its sixfold site"}, {"series": "On α-AlF₃(01-12) at its sixfold site, a reagent hands one H to one Al atom, and leaves with one of the surface's halogen atoms", "what_changes": "the reagent", "here": "SiHCl(CH₃)₂"}], "method": {"slab": "The slab was cut from the crystal, at r²SCAN+rVV10's lattice, as a stoichiometric and nonpolar one whose ending the learned potential PET-MAD chose. Both its sides were relaxed in r²SCAN+rVV10 before its lowest atoms were held. For this record DFT relaxed all but the 56 held atoms of the slab's 192 (Al₄₈F₁₄₄), in a periodic cell of 13.87 by 13.87 Å at 88° (1.92 nm²) that is 27.5 Å high.", "dft": "Plane-wave PAW DFT, with a cutoff of 570 eV (around which the plane waves fade out), the Γ point alone, Gaussian smearing of 0.02 eV and a dipole correction. Each gas is one molecule in a box, at the same cutoff. Structures were converged on r²SCAN+rVV10's own forces, to 0.03 eV/Å unless a doubt says otherwise, by our optimiser, in which a learned potential only chooses the next point. Each energy is then a single point with a search for lower electronic states, magnetic ones included. The values in HSE06-D3(BJ), rev-vdW-DF2, RPBE and ωB97M-V are such single points on r²SCAN+rVV10's structures, and not those methods' own minima or saddles. RPBE has no dispersion term, so can put a state that dispersion binds, as it does a large adsorbed molecule, far too high.", "search": "Paths were searched with the potential PET-MAD (PET-MAD-S 1.6, learned from r²SCAN without spin), with D3(BJ) added. From 15 choices of reacting atoms it relaxed 224 poses with the bonds half made, tried to climb from 44 of them to saddles, and drove the bonds from 20 other starts, and found 22 paths, repeats included. The choices were of these sorts: Si goes to a terminal F of the same Al atom; Si goes to a bridging F of the same Al atom; Si goes to a bridging F that isn't bonded to that Al atom; Si goes to a terminal F that isn't bonded to that Al atom. 3 of the lowest paths were then tried in DFT. The record gives one that runs downhill from the gas if there is one, and otherwise the lowest, preferring those without side reactions. Each saddle has a negative curvature in DFT, and was followed down on both sides. A lower path, or another reaction altogether, may exist. Any barrier between the gas and the path's start wasn't searched for in DFT. Where a path's products lie above its saddle, it was ranked mostly by their energy in the potential. The potential also searched for deeper bound states, from about 30 starts in which the ligand had already passed. In r²SCAN+rVV10, none had a rise to the products over 0.1 eV above the path's largest.", "zero_point_terms": "They are harmonic, from the vibrations of 18 atoms at and around the reacting bonds, with all the others held.", "warnings": "The optimiser's points go through the program's interface for dynamics, which can warn of a trajectory's energy whenever the search jumps to an unrelated structure. A real change of electronic state at a given structure shows against its single point, and is then listed as a doubt."}, "known_errors": ["This sort missed our check against the temperatures at which chlorosilanes begin to exchange Cl for F on fluoride powders, which tests only an order. Over 14 cases, the path's highest point over the free reagent in r²SCAN+rVV10 put 16 of 22 like pairs (73%) in the measured order, where the mark was 75% and chance gives 50%. No other reagent or sort of surface was tested. Si(CH₃)₄, which doesn't react, lay above SiCl₄ on 5 of the 5 fluorides that have both values, where the mark was 5 of 6. No single step's measured barrier was found.", "A search with twice the effort and another seed led DFT to a highest saddle or a product over 0.1 eV lower in 8 of 28 repeated cases (by up to 1.19 eV), and to another sort of outcome in 3. On bare oxides alone, it found a lower one in 4 of 7. A finer k-mesh changed 14 cases' energies by 0.003 eV on average (0.4% of their mean size), and by at most 0.01.", "Molecules and crystals passed our check of the changes between like cases, against measured or tabulated enthalpies, which include the vibrations that these energies lack. r²SCAN+rVV10's mean errors, with their shares of the enthalpies' mean size, were 0.17 eV (5%) for 19 sublimations of halides, 0.10 eV (9%) for 13 gaseous dimers and adducts, 0.31 eV (33%) for 9 gas reactions that each exchange two to four F for Cl (half of it from InF₃ alone) and 0.33 eV (35%) for 4 reactions that form gaseous acetylacetonates. In the first two groups its values mostly lie above the enthalpies. On r²SCAN+rVV10's structures the four shares were 4, 8, 50 and 52% in HSE06-D3(BJ); 11, 10, 39 and 46% in rev-vdW-DF2; 43, 42, 41 and 53% in RPBE; 4, 5, 35 and 24% in ωB97M-V.", "Energies are electronic ones, extrapolated to no smearing, with no zero-point, thermal or entropy terms and no spin–orbit coupling. They hold for this slab and coverage, and the slab's size wasn't varied for this case."], "doubts": ["Some of these results are doubtful; see the notes after them."], "reacting_bonds": {"site_and_mechanism": "Si goes to a terminal F of the same Al atom", "bonds_to_form": ["H194–Al18", "Si193–F178"], "bonds_to_break": ["Si193–H194"], "bonds_free_to_break_or_stay": ["F178–Al18"]}, "outcome": "One saddle was found on the path. The step's largest rise is from the adsorbed complex to the products apart.", "values": [{"quantity": "barrier", "definition": "The energy of the saddle less that of the adsorbed complex. The path itself starts 0.22 eV above the latter, and no barrier between those two was calculated.", "eV": {"r²SCAN+rVV10": 1.02, "HSE06-D3(BJ)": 1.01, "rev-vdW-DF2": 0.94, "RPBE": 0.93, "ωB97M-V": 1.07}, "agreement": "The slab's 4 methods with dispersion span 0.13 eV, or 13% of r²SCAN+rVV10's value.", "zero_point_term_to_add_eV": {"r²SCAN+rVV10": -0.01}}, {"quantity": "saddle's energy from the gas", "definition": "The energy of the saddle less that of the reactants apart. It's negative where the saddle lies below the gas's level.", "eV": {"r²SCAN+rVV10": -0.09, "HSE06-D3(BJ)": -0.03, "rev-vdW-DF2": 0.01, "RPBE": 0.88, "ωB97M-V": -0.03}, "agreement": "The slab's 4 methods with dispersion lie on both sides of zero, and span 0.10 eV. RPBE, without dispersion, has the opposite sign to r²SCAN+rVV10.", "zero_point_term_to_add_eV": {"r²SCAN+rVV10": 0.04}}, {"quantity": "reverse barrier", "definition": "The energy of the saddle less that of the path's end.", "eV": {"r²SCAN+rVV10": 0.86, "HSE06-D3(BJ)": 0.87, "rev-vdW-DF2": 0.81, "RPBE": 0.82, "ωB97M-V": 0.95}, "agreement": "The slab's 4 methods with dispersion span 0.14 eV, or 16% of r²SCAN+rVV10's value.", "zero_point_term_to_add_eV": {"r²SCAN+rVV10": 0.01}}, {"quantity": "largest rise", "definition": "Each method's own largest rise from one state to a later one, between the reactants and the products, among the states that it calculated. In r²SCAN+rVV10 it's from the adsorbed complex to the products apart.", "eV": {"r²SCAN+rVV10": 1.62, "HSE06-D3(BJ)": 1.53, "rev-vdW-DF2": 1.36, "RPBE": 0.93, "ωB97M-V": 1.57}, "agreement": "The slab's 4 methods with dispersion span 0.26 eV, or 16% of r²SCAN+rVV10's value.", "zero_point_term_to_add_eV": {"r²SCAN+rVV10": -0.05}}, {"quantity": "adsorption energy", "definition": "The energy of the adsorbed complex less that of the reactants apart. It's negative where the gas binds, before it reacts. Only places near the reacting sites were searched.", "eV": {"r²SCAN+rVV10": -1.11, "HSE06-D3(BJ)": -1.04, "rev-vdW-DF2": -0.93, "RPBE": -0.05, "ωB97M-V": -1.1}, "agreement": "The slab's 4 methods with dispersion agree on the sign, and span 0.18 eV, or 16% of r²SCAN+rVV10's value. RPBE, without dispersion, has the same sign as r²SCAN+rVV10.", "zero_point_term_to_add_eV": {"r²SCAN+rVV10": 0.04}}, {"quantity": "reaction energy", "definition": "The energy of the products apart less that of the reactants apart. It's negative where the step releases energy. The surface after was relaxed from this path's end, and may not be in its lowest form.", "eV": {"r²SCAN+rVV10": 0.5, "HSE06-D3(BJ)": 0.49, "rev-vdW-DF2": 0.44, "RPBE": 0.44, "ωB97M-V": 0.46}, "agreement": "The slab's 4 methods with dispersion agree on the sign, and span 0.06 eV, or 12% of r²SCAN+rVV10's value. RPBE, without dispersion, has the same sign as r²SCAN+rVV10.", "zero_point_term_to_add_eV": {"r²SCAN+rVV10": -0.01}}, {"quantity": "reaction energy before anything leaves", "definition": "The energy of the path's end less that of the reactants apart.", "eV": {"r²SCAN+rVV10": -0.96, "HSE06-D3(BJ)": -0.9, "rev-vdW-DF2": -0.8, "RPBE": 0.06, "ωB97M-V": -0.98}, "agreement": "The slab's 4 methods with dispersion agree on the sign, and span 0.18 eV, or 19% of r²SCAN+rVV10's value. RPBE, without dispersion, has the opposite sign to r²SCAN+rVV10.", "zero_point_term_to_add_eV": {"r²SCAN+rVV10": 0.02}}, {"quantity": "desorption energy of what leaves", "definition": "The energy of the products apart less that of the path's end. It includes the surface's relaxation afterwards, and no barrier to it was searched for.", "eV": {"r²SCAN+rVV10": 1.46, "HSE06-D3(BJ)": 1.39, "rev-vdW-DF2": 1.24, "RPBE": 0.38, "ωB97M-V": 1.45}, "agreement": "The slab's 4 methods with dispersion agree on the sign, and span 0.22 eV, or 15% of r²SCAN+rVV10's value. RPBE, without dispersion, has the same sign as r²SCAN+rVV10.", "zero_point_term_to_add_eV": {"r²SCAN+rVV10": -0.04}}], "rate_constants": {"about": "log₁₀ of rates in s⁻¹ over one saddle at one site, by harmonic transition-state theory. Each takes its method's energies, and r²SCAN+rVV10's quantum vibrations of the atoms that the zero-point terms cover, with those under 50 cm⁻¹ raised to that. The spread is that of the methods with dispersion. It isn't the whole error, since tunnelling, other paths, anharmonic motion and the other atoms' entropy are left out. None is given where a barrier is too low for the theory, or from a molecule that the method binds by under 3kT. They haven't been checked against measurements, and aren't rates of growth or etching.", "tables": [{"of": "From the gas over the saddle. It's for a free site and an ideal gas at 1 Torr, and holds while adsorbed molecules mostly desorb again. None is given where they would mostly fill the site. The products lie above this saddle, so the whole step can be far slower.", "rates": [{"celsius": 150, "log10_per_second": {"r²SCAN+rVV10": null, "HSE06-D3(BJ)": -1.1, "rev-vdW-DF2": -1.5, "RPBE": -12.0, "ωB97M-V": -1.1}}, {"celsius": 250, "log10_per_second": {"r²SCAN+rVV10": -0.4, "HSE06-D3(BJ)": -1.0, "rev-vdW-DF2": -1.4, "RPBE": -9.8, "ωB97M-V": -1.0}, "spread_in_decades": 1.0}, {"celsius": 350, "log10_per_second": {"r²SCAN+rVV10": -0.4, "HSE06-D3(BJ)": -0.9, "rev-vdW-DF2": -1.2, "RPBE": -8.3, "ωB97M-V": -0.9}, "spread_in_decades": 0.8}]}, {"of": "From the adsorbed complex over the saddle. The molecule can desorb instead, so this doesn't rank gases by how readily they react. The products lie above this saddle, so the whole step can be far slower.", "rates": [{"celsius": 150, "log10_per_second": {"r²SCAN+rVV10": -0.4, "HSE06-D3(BJ)": -0.4, "rev-vdW-DF2": 0.6, "RPBE": null, "ωB97M-V": -1.0}, "spread_in_decades": 1.6}, {"celsius": 250, "log10_per_second": {"r²SCAN+rVV10": 1.9, "HSE06-D3(BJ)": 1.9, "rev-vdW-DF2": 2.7, "RPBE": null, "ωB97M-V": 1.3}, "spread_in_decades": 1.4}, {"celsius": 350, "log10_per_second": {"r²SCAN+rVV10": 3.4, "HSE06-D3(BJ)": 3.4, "rev-vdW-DF2": 4.1, "RPBE": null, "ωB97M-V": 3.0}, "spread_in_decades": 1.1}]}, {"of": "Backwards from the path's end over the saddle. The molecule can desorb instead, so this doesn't rank gases by how readily they react.", "rates": [{"celsius": 150, "log10_per_second": {"r²SCAN+rVV10": 1.4, "HSE06-D3(BJ)": 1.4, "rev-vdW-DF2": 2.1, "RPBE": 2.0, "ωB97M-V": 0.4}, "spread_in_decades": 1.7}, {"celsius": 250, "log10_per_second": {"r²SCAN+rVV10": 3.4, "HSE06-D3(BJ)": 3.4, "rev-vdW-DF2": 3.9, "RPBE": 3.8, "ωB97M-V": 2.5}, "spread_in_decades": 1.4}, {"celsius": 350, "log10_per_second": {"r²SCAN+rVV10": 4.7, "HSE06-D3(BJ)": 4.7, "rev-vdW-DF2": 5.2, "RPBE": 5.1, "ωB97M-V": 4.0}, "spread_in_decades": 1.2}]}]}, "states": {"about": "All of these are r²SCAN+rVV10's, unless a key names another method. An atom's number is its place in the cell, and a bonded neighbour is any atom within about 1.3 times the sum of the covalent radii, which at a saddle can be a mere contact. Energies count from the surface before the step, with any arriving gas far away. An imaginary wavenumber is from DFT's curvature along a direction that the optimiser's model gave, so its size is a lower limit. Stiff vibrations are the harmonic ones above 1300 cm⁻¹, of the atoms around the reacting bonds alone. A slab's gap and edges are those of the whole thin slab at its k-points, surface states and underside included, so they aren't the material's own. Where a molecule has no bound empty level, its LUMO is a state of its box. The dipole is the whole cell's, and is positive where its positive end is on top.", "in_order": [{"state": "the surface before the step", "is": "a minimum", "lengths_Å": {"F178–Al18": 1.66}, "bonded_neighbours_Å": {"Al18": "F178 1.66, F65 1.83, F117 1.84, F105 1.85, F104 1.86, F61 1.90", "F178": "Al18 1.66"}, "bader_charges_e": {"Al18": 2.66, "F178": -0.87}, "gap_eV": {"r²SCAN+rVV10": 6.76, "HSE06-D3(BJ)": 8.19}, "band_edges_from_the_vacuum_eV": {"r²SCAN+rVV10": {"highest_filled": -10.18, "lowest_empty": -3.42}, "HSE06-D3(BJ)": {"highest_filled": -11.36, "lowest_empty": -3.17}}, "dipole_e_Å": 0.0}, {"state": "the arriving gas", "is": "a molecule of SiC₂H₇Cl", "lengths_Å": {"Si193–H194": 1.48}, "bonded_neighbours_Å": {"Si193": "H194 1.48, C196 1.86, C200 1.86, Cl195 2.07", "H194": "Si193 1.48"}, "bader_charges_e": {"Si193": 2.92, "H194": -0.7}, "homo_lumo_gap_eV": {"r²SCAN+rVV10": 7.35, "HSE06-D3(BJ)": 7.63}}, {"state": "the adsorbed complex", "is": "a minimum off the path, the lowest that was found with the gas whole, which may lie at another site", "energy_eV": -1.11, "lengths_Å": {"Si193–H194": 1.47, "Cl195–Al29": 2.4, "Cl195–F177": 2.87}, "bonded_neighbours_Å": {"Al29": "F137 1.77, F117 1.79, F79 1.79, F98 1.79, F80 1.81, Cl195 2.40", "F177": "Al15 1.66", "Si193": "H194 1.47, C196 1.84, C200 1.85, Cl195 2.16", "H194": "Si193 1.47", "Cl195": "Si193 2.16, Al29 2.40"}, "bader_charges_e": {"Al29": 2.64, "F177": -0.87, "Si193": 2.89, "H194": -0.67, "Cl195": -0.78, "sum over the atoms from the gas": 0.08}, "gap_eV": {"r²SCAN+rVV10": 5.78, "HSE06-D3(BJ)": 6.67}, "dipole_e_Å": 0.95, "other_bonds_since_the_reactants": "Al29–Cl195 formed"}, {"state": "the path's start", "is": "a minimum", "energy_eV": -0.89, "lengths_Å": {"H194–Al18": 1.84, "Si193–F178": 3.19, "Si193–H194": 1.52, "F178–Al18": 3.47}, "other_bonds_since_the_reactants": "Al16–F178 and Al17–Cl195 formed"}, {"state": "the saddle", "is": "a saddle", "energy_eV": -0.09, "lengths_Å": {"H194–Al18": 1.67, "Si193–F178": 1.98, "Si193–H194": 1.71, "F178–Al18": 3.23}, "angles_deg": {"Si193–H194–Al18": 166, "F178–Al18–H194": 41, "H194–Si193–F178": 75, "Al18–F178–Si193": 76}, "imaginary_wavenumber_per_cm": 64, "bonded_neighbours_Å": {"Al18": "H194 1.67, F104 1.78, F65 1.82, F105 1.83, F61 1.83, F117 1.85", "F178": "Al16 1.77, Si193 1.98", "Si193": "H194 1.71, C200 1.84, C196 1.87, F178 1.98, Cl195 2.07", "H194": "Al18 1.67, Si193 1.71"}, "bader_charges_e": {"Al18": 2.62, "F178": -0.89, "Si193": 2.95, "H194": -0.75}, "gap_eV": {"r²SCAN+rVV10": 4.87, "HSE06-D3(BJ)": 5.76}, "dipole_e_Å": 0.55, "other_bonds_since_the_reactants": "Al16–F178 formed"}, {"state": "the path's end", "is": "a minimum", "energy_eV": -0.96, "lengths_Å": {"H194–Al18": 1.58, "Si193–F178": 1.7, "Si193–H194": 3.31, "F178–Al18": 3.5}, "bonded_neighbours_Å": {"Al18": "H194 1.58, F104 1.84, F65 1.86, F117 1.86, F105 1.86, F61 1.92", "F178": "Si193 1.70, Al16 1.86", "Si193": "F178 1.70, C200 1.83, C196 1.83, Cl195 2.03", "H194": "Al18 1.58"}, "bader_charges_e": {"Al18": 2.59, "F178": -0.91, "Si193": 3.04, "H194": -0.74}, "gap_eV": {"r²SCAN+rVV10": 5.44, "HSE06-D3(BJ)": 6.36}, "dipole_e_Å": 0.94, "other_bonds_since_the_reactants": "Al16–F178 formed"}, {"state": "the surface after the step", "is": "a minimum", "lengths_Å": {"H194–Al18": 1.57}, "stiff_vibrations_per_cm": [1965], "bonded_neighbours_Å": {"Al18": "H194 1.57, F65 1.85, F117 1.86, F105 1.87, F104 1.88, F61 1.94", "H194": "Al18 1.57"}, "bader_charges_e": {"Al18": 2.58, "H194": -0.74}, "gap_eV": {"r²SCAN+rVV10": 5.24, "HSE06-D3(BJ)": 6.16}, "band_edges_from_the_vacuum_eV": {"r²SCAN+rVV10": {"highest_filled": -8.51, "lowest_empty": -3.28}, "HSE06-D3(BJ)": {"highest_filled": -9.18, "lowest_empty": -3.02}}, "dipole_e_Å": 0.14}, {"state": "the leaving gas", "is": "a molecule of SiC₂H₆ClF", "lengths_Å": {"Si193–F178": 1.6}, "bonded_neighbours_Å": {"F178": "Si193 1.60", "Si193": "F178 1.60, C200 1.84, C196 1.84, Cl195 2.06"}, "bader_charges_e": {"F178": -0.87, "Si193": 3.08}, "homo_lumo_gap_eV": {"r²SCAN+rVV10": 7.43, "HSE06-D3(BJ)": 7.72}}]}, "structures": {"about": "Positions in Å of the reacting groups and the atoms that hold them, with the vacuum along +z. The minima and saddles are r²SCAN+rVV10's. The slab is periodic in its plane, so two bonded atoms may be printed a cell apart.", "the path's start": "Al16 11.02 3.83 14.79; Al17 7.34 0.38 14.65; Al18 10.87 0.37 14.65; F61 11.14 -0.14 12.96; F65 12.59 0.12 15.14; F104 11.22 2.03 14.24; F105 9.12 0.62 14.39; F117 10.52 -1.34 15.15; F178 11.39 3.34 16.36; Si193 9.78 0.91 17.67; H194 10.53 0.98 16.34; Cl195 7.99 -0.06 17.09; C196 10.74 -0.27 18.70; H197 10.21 -0.47 19.64; H198 10.91 -1.22 18.20; H199 11.71 0.17 18.95; C200 9.39 2.55 18.35; H201 10.31 3.10 18.54; H202 8.76 3.15 17.69; H203 8.85 2.40 19.29", "the saddle": "Al16 10.99 3.80 14.71; Al17 7.29 0.41 14.53; Al18 10.87 0.41 14.77; F61 11.05 -0.11 13.03; F65 12.63 0.09 15.09; F104 11.19 2.05 14.17; F105 9.06 0.60 14.55; F117 10.55 -1.36 15.19; F178 11.37 3.19 16.33; Si193 10.84 1.93 17.76; H194 10.71 1.03 16.32; Cl195 9.85 3.57 18.53; C196 9.76 0.57 18.45; H197 9.67 0.68 19.53; H198 8.75 0.61 18.04; H199 10.19 -0.41 18.22; C200 12.60 1.73 18.29; H201 13.00 0.79 17.93; H202 13.23 2.56 17.95; H203 12.62 1.69 19.38", "the path's end": "Al16 10.98 3.84 14.67; Al17 7.30 0.42 14.51; Al18 10.82 0.41 14.93; F61 11.06 -0.04 13.07; F65 12.64 0.07 15.11; F104 11.22 2.10 14.33; F105 9.04 0.63 14.43; F117 10.51 -1.42 15.15; F178 11.40 3.50 16.45; Si193 11.35 3.51 18.14; H194 10.56 0.78 16.44; Cl195 11.74 5.45 18.60; C196 9.62 3.07 18.55; H197 9.46 3.16 19.63; H198 8.90 3.71 18.05; H199 9.42 2.03 18.26; C200 12.68 2.36 18.64; H201 12.47 1.36 18.25; H202 13.64 2.71 18.25; H203 12.74 2.30 19.72"}, "notes_on_the_results": {"doubts": ["Another proposed path, which might be lower, came to nothing in DFT. It reacted in another way first.", "At the path's start F178 has already moved 2.7 Å, and bonded to a new metal atom. That move's saddle wasn't sought, and may be the higher one.", "In the adsorbed complex, from which the barrier counts, the gas is bonded to Al29 and not to the reacting site. It binds there by 1.11 eV in r²SCAN+rVV10, so much of that value may be its release, and not the reaction's own barrier."]}, "run_times": ["search for a molecule's low forms with the learned potential OrbMol-v2, 2 runs (11 atoms): 16 to 19 s each on 8 vCPUs (AMD EPYC).", "search for the step's paths with the learned potential PET-MAD and D3(BJ) (203 atoms): 15,216 s on 16 vCPUs (AMD EPYC).", "r²SCAN+rVV10 relaxation, with the learned potential PET-MAD choosing the steps, 10 runs (192 to 203 atoms): 76 to 395 s each on 16 vCPUs (AMD EPYC, Intel Xeon).", "r²SCAN+rVV10 single point, with a search for lower electronic states, 13 runs (192 to 203 atoms): 75 to 274 s each on 16 vCPUs (AMD EPYC, AMD EPYC 9755, Intel Xeon, Intel Xeon 6975P-C).", "r²SCAN+rVV10 relaxation of a molecule in the DFT code, with the learned potential PET-MAD choosing the steps, 3 runs (11 atoms): 21 to 81 s each on 8 vCPUs (AMD EPYC, Intel Xeon).", "r²SCAN+rVV10 single point of a molecule in the DFT code, with a search for lower electronic states, 5 runs (11 atoms): 28 to 96 s each on 8 vCPUs (AMD EPYC, Intel Xeon).", "r²SCAN+rVV10 search for saddles and their ends in the DFT code, with the learned potential PET-MAD choosing the steps (203 atoms): 12,411 s on 16 vCPUs (Intel Xeon).", "rev-vdW-DF2 single point of a molecule in the DFT code, with a search for lower electronic states, 4 runs (11 atoms): 27 to 32 s each on 8 vCPUs (AMD EPYC).", "RPBE single point of a molecule in the DFT code, with a search for lower electronic states, 4 runs (11 atoms): 12 to 25 s each on 8 vCPUs (AMD EPYC).", "HSE06-D3(BJ) single point of a molecule in the DFT code, with a search for lower electronic states, 4 runs (11 atoms): 26 to 58 s each on 8 vCPUs (AMD EPYC).", "ωB97M-V single point of a molecule in the DFT code, with a search for lower electronic states, 2 runs (11 atoms): 90 to 125 s each on 8 vCPUs (AMD EPYC).", "rev-vdW-DF2 single point, with a search for lower electronic states, 3 runs (192 atoms): 48 to 73 s each on 16 vCPUs (AMD EPYC).", "RPBE single point, with a search for lower electronic states, 3 runs (192 atoms): 39 to 52 s each on 16 vCPUs (AMD EPYC).", "HSE06-D3(BJ) single point, with a search for lower electronic states (192 atoms): 21 s on one H100.", "ωB97M-V single point, with a search for lower electronic states, 3 runs (192 atoms): 36 to 45 s each on one H200.", "rev-vdW-DF2 single points on 4 structures in the DFT code, with a search for lower electronic states (203 atoms): 416 s on 16 vCPUs (Intel Xeon).", "RPBE single points on 4 structures in the DFT code, with a search for lower electronic states (203 atoms): 357 s on 16 vCPUs (Intel Xeon).", "HSE06-D3(BJ) single points on 4 structures in the DFT code, with a search for lower electronic states (203 atoms): 82 s on one H100.", "ωB97M-V single points on 4 structures in the DFT code, with a search for lower electronic states (203 atoms): 184 s on one H100.", "r²SCAN+rVV10 force constants by finite differences in the DFT code, 5 runs (192 to 203 atoms): 500 to 3,383 s each on 16 vCPUs (AMD EPYC, Intel Xeon, Intel Xeon 6975P-C).", "r²SCAN+rVV10 force constants by finite differences in the DFT code, 2 runs (11 atoms): 246 to 416 s each on 8 vCPUs (AMD EPYC).", "search for bound states with the learned potential PET-MAD and D3(BJ) (203 atoms): 507 s on 16 vCPUs (AMD EPYC).", "HSE06-D3(BJ) single point, with a search for lower electronic states, 2 runs (192 atoms): 16 s each on one H200.", "search for low forms with the learned potential PET-MAD and D3(BJ) (192 atoms): 1,843 s on 16 vCPUs (AMD EPYC).", "r²SCAN+rVV10 relaxation of a molecule in the DFT code, with the learned potential OrbMol-v2 choosing the steps, 2 runs (11 atoms): 19 to 21 s each on 16 vCPUs (AMD EPYC).", "a run of the DFT code that needed more memory, 2 runs (11 atoms): 24 to 52 s each on 8 vCPUs (AMD EPYC).", "ωB97M-V single point of a molecule in the DFT code, with a search for lower electronic states (11 atoms): 19 s on one H100.", "ωB97M-V single point of a molecule in the DFT code, with a search for lower electronic states (11 atoms): 19 s on one H200."]}